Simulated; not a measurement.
{"formula": "CaPdIn5", "space_group": "P4/mmm", "property": "plasma frequency and Fermi velocity", "method": {"name": "r²SCAN", "program": "The DFT code and BoltzTraP2 26.3.1", "known_error": "In our tests on 28 metals, its plasma frequencies missed the measured ones by 13% in the median and were mostly too high, most of all in the magnets Fe and FeSn, at 1.7 and 2.6 times the measured."}, "notes": ["BoltzTraP2 interpolated the bands from 312 irreducible k-points. The sums over the Fermi surface are at 300 K, without spin–orbit coupling. The plasma frequency is Drude's, unscreened. All electrons are taken to have one mean free path λ, which isn't calculated. Correlations that make electrons heavier are left out."], "structure": {"cell": {"a": 4.707, "c": 7.51}, "sites": [["Ca", "1a", 0, 0, 0], ["Pd", "1b", 0, 0, 0.5], ["In", "1c", 0.5, 0.5, 0], ["In", "4i", 0, 0.5, 0.2983]], "relaxed_in": "r²SCAN", "starting_structure": "a calculated one from the Alexandria database"}, "values": {"plasma_frequency_eV": 5.76, "rms_fermi_velocity_1e5_m_per_s": 9.34, "resistivity_times_mean_free_path_1e-16_ohm_m2": 14.9, "lowest_plasma_frequency_eV": 5.04, "highest_plasma_frequency_eV": 6.08, "resistivity_times_mean_free_path_along_best_axis_1e-16_ohm_m2": 13.6, "resistivity_times_mean_free_path_along_worst_axis_1e-16_ohm_m2": 18.2}, "ground_state": {"method": "r²SCAN", "program": "dft", "energy_above_hull_meV_per_atom": 13, "magnetic_order": "none"}, "notes_on_the_results": {"notes": ["The plasma frequency is 6.08 eV in the ab plane and 5.04 along c, with a root mean square of 5.76. On their own k-mesh, these sums have 0.35 states per eV and atom at the Fermi level.", "The resistivity times λ is 13.6 × 10⁻¹⁶ Ω m² in the ab plane and 18.2 along c, with a harmonic mean of 14.9."]}, "run_times": {"this_property": ["r²SCAN single point with band energies, 2 runs (7 atoms, 294 k-points): 15 s (bands at 56 k-points) and 17 s (bands at 128 k-points) on 4 vCPUs (AMD EPYC).", "r²SCAN single point with band energies, 3 runs (7 atoms, 294 k-points): from 8 s (bands at 312 k-points) to 14 s (bands at 320 k-points) on 16 vCPUs (AMD EPYC), summing to 36 s.", "BoltzTraP2, band interpolation and Boltzmann transport, 3 runs (7 atoms): from 9 s (4 bands, 56 irreducible k-points) to 12 s (5 bands, 312 irreducible k-points) on 4 vCPUs (Intel Xeon), summing to 32 s.", "Together these used 14 vCPU-minutes."]}}